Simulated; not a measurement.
{"formula": "La4Bi2SbP", "space_group": "P2/m", "property": "band gap", "method": {"name": "HSE06, without phonons or spin–orbit coupling, but for the values that name the coupling", "program": "dft", "known_error": "In our tests HSE06 closed several narrow gaps, of up to 0.3 eV, and an optical one of 0.75 eV. A zero can also be false where the real crystal has a lower symmetry."}, "structure": {"cell": {"a": 7.909, "b": 4.552, "c": 7.927, "beta": 109.32}, "sites": [["La", "2m", 0.2561, 0, 0.7385], ["La", "2n", 0.2651, 0.5, 0.2677], ["Bi", "1a", 0, 0, 0], ["Bi", "1e", 0.5, 0.5, 0], ["Sb", "1f", 0, 0.5, 0.5], ["P", "1g", 0.5, 0, 0.5]], "relaxed_in": "r²SCAN+rVV10", "starting_structure": "a calculated one from the Alexandria database"}, "values": {"band_gap_eV": 0.0, "band_gap_with_spin_orbit_eV": 0.0}, "ground_state": {"method": "r²SCAN+rVV10", "program": "dft", "energy_above_hull_meV_per_atom": 41, "band_gap_eV": 0.0, "band_gap_with_spin_orbit_eV": 0.0, "magnetic_order": "none"}, "notes_on_the_results": {"notes": ["The valence and conduction bands overlap, by at least 0.44 eV.", "When HSE06 is made self-consistent with spin–orbit coupling, any gap is still under 0.05 eV.", "The remaining notes are on the crystal's structure and ground state.", "Spin–orbit coupling takes the ground state's density of states at the Fermi level from 0.09 to 0.14 per eV per atom."]}, "run_times": {"this_property": ["HSE06 single point with band energies (8 atoms, 54 k-points, bands at 4 k-points): 28 s on 16 vCPUs (AMD EPYC).", "HSE06+SOC single point with band energies (8 atoms, 54 k-points, bands at 1 k-point): 1.9 min on 32 vCPUs (AMD EPYC).", "Together these used 67 vCPU-minutes."]}}